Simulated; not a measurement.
{"formula": "TiRh3Ge2", "space_group": "P6_3/mmc", "property": "optical response and colour of a metal", "method": {"name": "r²SCAN", "program": "dft", "known_error": "In our tests on 21 metals, its reflectance near 633 nm missed the measured one by 4 percentage points in the median, but by 19 to 28 in copper, TiN and AuAl₂, and in an earlier test by 38 in VN."}, "notes": ["The spectrum is that of independent particles, without local fields or spin–orbit coupling. The free electrons' damping isn't calculated, but taken as 0.1 eV. The transitions between bands are smeared by 0.1 eV, and their lifetimes, which would smooth peaks and dips, are left out.", "A reflectance is a flat surface's at normal incidence, and the colour is that of its mirror reflection in daylight. They and ε are means over polarisations. The film is free-standing and has that mean ε, and the sunlight is AM1.5G. The sphere is far smaller than the wavelength, and a value for a range is a mean over photon energy.", "The lowest plasmon is taken as the first energy at which ε₁ rises through zero with an ε₂ under 2, or under 5 if that zero is sharp. The strongest peak of energy loss can lie far higher. Over 8 eV ε₁ often grazes zero, so the plasmon can be many eV wide, and another zero could have counted. Its energy hasn't been tested against measurement."], "structure": {"cell": {"a": 4.192, "c": 11.406}, "sites": [["Ti", "2b", 0, 0, 0.25], ["Rh", "2a", 0, 0, 0], ["Rh", "4f", "1/3", "2/3", 0.1295], ["Ge", "4f", "1/3", "2/3", 0.5979]], "relaxed_in": "r²SCAN", "starting_structure": "a calculated one from the Alexandria database"}, "values": {"unscreened_plasma_energy_of_free_electrons_eV": 3.31, "least_unscreened_plasma_energy_over_polarisations_eV": 1.92, "polarisation_of_plasmon_and_onset": "across c", "lowest_plasmon_eV": 21.19, "interband_onset_eV": null, "reflectance_percent": {"450 nm": 59, "550 nm": 56, "633 nm": 54, "650 nm": 53}, "permittivity_at_633_nm": {"ε1": 17, "ε2": 27}, "interband_ε2": {"0.5 eV": 23, "0.75 eV": 25, "1 eV": 29, "1.25 eV": 25, "1.5 eV": 21, "2 eV": 27, "3 eV": 22, "5 eV": 8.3}, "colour_CIELAB": {"L*": 80, "a*": -1, "b*": -3, "C*": 3}, "sunlight_absorbed_by_an_opaque_piece_percent": 45, "daylight_through_a_10_nm_film_percent": 14, "width_of_hyperbolic_range_eV": 0.07, "absorption_of_a_small_sphere_in_water_um2_per_um3": {"400 to 700 nm": 8.5, "700 to 1350 nm": 4.2}, "mean_interband_ε2_from_800_to_2500_nm": 25}, "ground_state": {"method": "r²SCAN", "program": "dft", "energy_above_hull_meV_per_atom": 52, "magnetic_order": "none"}, "notes_on_the_results": {"notes": ["The free electrons' plasma energy is 3.31 eV (3.8 across c and 1.9 along c). The plasmon is given for light polarised across c, where the crystal conducts best. That polarisation's ε₁ first rises through zero at 0.69 eV, but with an ε₂ of 32 that is too damped to count as a plasmon. The lowest zero that is sharp, or has little loss, is the plasmon at 21.19 eV.", "Up to 8 eV, the mean ε₂ of the transitions between bands has local peaks of 30 at 1.0 eV and 31 at 2.4 eV. For light polarised across c, the ε₂ of the transitions between bands is already over 1 at 0.3 eV, the lowest energy that is looked at, so no onset is given. A clear window, in which it stays under 1 just above the plasmon, is looked for only where the plasmon lies under 5 eV.", "The absorption of a small sphere of it in water has no strong, clear peak between 0.5 and 5 eV, but rises to 64 μm² per μm³ by 5 eV. The sphere's plasmon needs ε₁ near −3.5 and a small ε₂.", "From 0.43 eV to 0.50 eV the crystal is hyperbolic: ε₁ is negative for one polarisation and positive for another, and in both larger in size than ε₂. The loss matters least at 0.48 eV, where ε is −50 + 47i across c and 20 + 11i along c. Its lower end is set by the negative ε₁, and just beyond it ε is −68 + 69i across c. Its upper end is set by the negative ε₁, and just beyond it ε is −40 + 40i across c."]}, "run_times": {"this_property": ["r²SCAN single point with independent-particle optics (12 atoms, 484 k-points, 186 bands, k·p interpolation between the k-points): 2.5 min on 4 vCPUs (Intel Xeon)."]}}